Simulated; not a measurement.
{"formula": "NaGdTiO4", "space_group": "Pbcm", "property": "phonon spectrum", "method": {"name": "harmonic phonons by finite displacements in r²SCAN", "program": "Our DFT code for the forces and phonopy 4.13 for the interpolation, with our own scripts for the force constants and sums", "known_error": "In our tests of r²SCAN, 11 of 136 crystals with a measured structure had an imaginary mode, and in 7 crystals whose lowest mode was at 20i to 73i cm⁻¹, VASP's lay within 9 cm⁻¹ of it."}, "notes": ["The force constants are from frozen waves at 8 distinct wavevectors, on a superlattice that is at least 10 Å across.", "The LO–TO splitting is from Born charges and ε∞ found by perturbation theory in our DFT code with PBEsol, on the crystal as relaxed in PBEsol, so the longitudinal modes and the highest frequency are less sure than the rest.", "The optical frequencies at Γ are without the shift of the longitudinal modes.", "The zone's boundary is listed only where a wave doubles the cell.", "The dispersion's lines are in the reciprocal axes of the conventional cell, and run from Γ up to the wave that doubles the primitive cell. A point with * is interpolated, which is least sure for the lowest branches, and can make a real mode imaginary. At ζ = 0 the longitudinal modes have their shift for that direction.", "A negative frequency is an imaginary one.", "Wavevectors q are in the reciprocal axes of the conventional cell.", "The remaining notes are on the crystal's structure and ground state.", "In a wide-gap oxide of Ti, V, Nb, Ta, Mo or W, the gap in r²SCAN is typically 0 to 15% below the measured edge of absorption, by our tests.", "r²SCAN can choose the wrong magnetic order, or give one to a crystal that really has none."], "caution": "Some of these results are doubtful; see the notes after them.", "values": {"has_imaginary_modes": true, "most_imaginary_frequency_cm-1": -82, "most_imaginary_at": "Γ", "highest_frequency_cm-1": 917, "optical_frequencies_at_gamma_cm-1": [-82, 45, 60, 62, 80, 91, 95, 99, 114, 115, 126, 128, 132, 135, 135, 135, 144, 146, 153, 153, 154, 154, 154, 160, 161, 167, 169, 178, 180, 199, 202, 203, 216, 230, 235, 239, 239, 243, 251, 252, 266, 269, 276, 290, 298, 316, 317, 321, 323, 325, 328, 345, 366, 368, 372, 386, 399, 433, 448, 450, 458, 460, 464, 479, 495, 524, 532, 533, 534, 545, 562, 597, 597, 623, 623, 771, 772, 837, 849, 849, 909], "highest_longitudinal_frequency_at_gamma_cm-1": 912, "frequencies_at_zone_boundary_cm-1": {"q = (1/2, 0, 0)": [-74, 29, 31, 40, 49, 54, 64, 70, 80, 99, 103, 103, 116, 118, 123, 125, 131, 132, 135, 136, 146, 153, 153, 154, 158, 165, 167, 167, 176, 176, 177, 182, 191, 196, 204, 228, 228, 233, 241, 241, 255, 260, 264, 265, 269, 282, 284, 298, 314, 317, 322, 322, 324, 328, 339, 367, 375, 378, 381, 408, 433, 448, 453, 461, 461, 462, 480, 521, 528, 532, 533, 534, 545, 597, 597, 614, 623, 623, 771, 772, 849, 849, 909, 917], "q = (0, 1/2, 0)": [-55, -55, 52, 52, 53, 53, 88, 88, 94, 94, 94, 94, 123, 123, 129, 129, 129, 129, 133, 133, 143, 143, 154, 154, 161, 161, 170, 170, 186, 186, 194, 194, 219, 219, 226, 226, 232, 232, 241, 241, 249, 249, 293, 293, 299, 299, 320, 320, 345, 345, 349, 349, 355, 355, 361, 361, 373, 373, 382, 382, 388, 388, 445, 445, 467, 467, 475, 475, 540, 540, 552, 552, 561, 561, 577, 577, 735, 735, 802, 802, 842, 842, 861, 861], "q = (1/2, 1/2, 0)": [-50, -50, 44, 44, 59, 59, 79, 79, 94, 94, 101, 101, 122, 122, 127, 127, 128, 128, 133, 133, 146, 146, 157, 157, 164, 164, 168, 168, 184, 184, 193, 193, 220, 220, 221, 221, 232, 232, 247, 247, 249, 249, 292, 292, 295, 295, 322, 322, 347, 347, 348, 348, 357, 357, 359, 359, 374, 374, 380, 380, 388, 388, 443, 443, 470, 470, 473, 473, 541, 541, 552, 552, 560, 560, 577, 577, 734, 734, 801, 801, 844, 844, 860, 860], "q = (0, 0, 1/2)": [53, 53, 86, 86, 93, 93, 95, 95, 114, 114, 116, 116, 119, 119, 122, 122, 138, 138, 144, 144, 151, 151, 154, 154, 157, 157, 171, 171, 198, 198, 211, 211, 217, 217, 224, 224, 252, 252, 257, 257, 266, 266, 267, 267, 287, 287, 313, 313, 336, 336, 353, 353, 359, 359, 361, 361, 386, 386, 387, 387, 408, 408, 421, 421, 466, 466, 466, 466, 518, 518, 544, 544, 580, 580, 581, 581, 742, 742, 789, 789, 842, 842, 855, 855], "q = (1/2, 0, 1/2)": [60, 60, 81, 81, 90, 90, 99, 99, 106, 106, 115, 115, 119, 119, 131, 131, 138, 138, 143, 143, 151, 151, 152, 152, 158, 158, 171, 171, 196, 196, 200, 200, 227, 227, 234, 234, 252, 252, 256, 256, 262, 262, 263, 263, 290, 290, 313, 313, 335, 335, 356, 356, 358, 358, 359, 359, 386, 386, 387, 387, 408, 408, 422, 422, 464, 464, 468, 468, 515, 515, 546, 546, 580, 580, 580, 580, 741, 741, 788, 788, 848, 848, 852, 852], "q = (0, 1/2, 1/2)": [83, 83, 83, 83, 94, 94, 94, 94, 102, 102, 102, 102, 123, 123, 123, 123, 129, 129, 129, 129, 154, 154, 154, 154, 168, 168, 168, 168, 182, 182, 182, 182, 234, 234, 234, 234, 255, 255, 255, 255, 272, 272, 272, 272, 306, 306, 306, 306, 334, 334, 334, 334, 358, 358, 358, 358, 398, 398, 398, 398, 434, 434, 434, 434, 472, 472, 472, 472, 555, 555, 555, 555, 580, 580, 580, 580, 745, 745, 745, 745, 833, 833, 833, 833], "q = (1/2, 1/2, 1/2)": [84, 84, 84, 84, 98, 98, 98, 98, 104, 104, 104, 104, 124, 124, 124, 124, 131, 131, 131, 131, 136, 136, 136, 136, 165, 165, 165, 165, 197, 197, 197, 197, 229, 229, 229, 229, 260, 260, 260, 260, 270, 270, 270, 270, 303, 303, 303, 303, 334, 334, 334, 334, 360, 360, 360, 360, 398, 398, 398, 398, 436, 436, 436, 436, 469, 469, 469, 469, 556, 556, 556, 556, 580, 580, 580, 580, 745, 745, 745, 745, 833, 833, 833, 833]}, "dispersion_cm-1": {"(ζ, 0, 0)": {"ζ = 0": [-82, 0, 0, 0, 45, 60, 62, 80, 91, 95, 99, 114, 115, 126, 128, 132, 135, 135, 135, 146, 148, 153, 153, 154, 154, 158, 160, 161, 167, 169, 178, 180, 199, 203, 206, 216, 235, 239, 239, 243, 251, 251, 266, 266, 269, 276, 290, 298, 316, 317, 321, 323, 325, 328, 346, 366, 368, 372, 386, 409, 433, 448, 450, 460, 463, 464, 479, 523, 524, 533, 533, 534, 545, 597, 597, 608, 623, 623, 771, 772, 849, 849, 909, 912], "ζ = 1/4*": [-78, 19, 20, 34, 43, 55, 65, 72, 87, 99, 100, 115, 116, 120, 126, 126, 132, 133, 135, 136, 149, 153, 153, 156, 156, 156, 168, 168, 173, 176, 178, 181, 182, 200, 213, 220, 231, 236, 240, 242, 253, 255, 265, 267, 268, 279, 287, 298, 315, 317, 321, 323, 324, 328, 343, 367, 371, 375, 384, 408, 433, 448, 451, 460, 463, 463, 480, 522, 527, 532, 533, 534, 545, 597, 597, 611, 623, 623, 771, 772, 849, 849, 909, 915], "ζ = 1/2": [-74, 29, 31, 40, 49, 54, 64, 70, 80, 99, 103, 103, 116, 118, 123, 125, 131, 132, 135, 136, 146, 153, 153, 154, 158, 165, 167, 167, 176, 176, 177, 182, 191, 196, 204, 228, 228, 233, 241, 241, 255, 260, 264, 265, 269, 282, 284, 298, 314, 317, 322, 322, 324, 328, 339, 367, 375, 378, 381, 408, 433, 448, 453, 461, 461, 462, 480, 521, 528, 532, 533, 534, 545, 597, 597, 614, 623, 623, 771, 772, 849, 849, 909, 917]}, "(0, ζ, 0)": {"ζ = 0": [-82, 0, 0, 0, 45, 60, 62, 80, 91, 99, 102, 114, 115, 126, 128, 132, 135, 135, 136, 144, 146, 153, 153, 154, 154, 160, 160, 161, 167, 169, 178, 181, 199, 202, 203, 216, 230, 235, 239, 241, 243, 251, 252, 266, 269, 276, 290, 316, 316, 317, 321, 323, 325, 345, 366, 368, 372, 386, 399, 426, 448, 450, 458, 460, 463, 479, 492, 495, 524, 533, 533, 541, 545, 562, 597, 597, 623, 743, 772, 788, 837, 849, 850, 909], "ζ = 1/24*": [-82, 8, 10, 15, 46, 60, 62, 80, 91, 99, 101, 114, 115, 126, 129, 132, 134, 135, 137, 145, 146, 153, 153, 154, 154, 158, 161, 164, 167, 170, 178, 181, 199, 202, 203, 215, 229, 235, 238, 243, 243, 251, 253, 267, 270, 276, 290, 316, 316, 317, 320, 324, 326, 344, 368, 368, 371, 385, 399, 427, 448, 449, 458, 459, 463, 478, 493, 494, 524, 533, 533, 542, 545, 562, 596, 597, 626, 743, 772, 788, 836, 849, 850, 908], "ζ = 1/4*": [-79, 30, 50, 50, 55, 57, 78, 81, 91, 98, 98, 108, 114, 122, 125, 125, 132, 137, 139, 140, 140, 146, 153, 159, 160, 161, 166, 173, 181, 184, 194, 195, 197, 200, 201, 211, 223, 232, 238, 244, 250, 263, 284, 284, 286, 287, 288, 319, 324, 325, 327, 339, 339, 343, 348, 362, 377, 377, 413, 424, 434, 435, 439, 443, 453, 466, 478, 493, 529, 540, 541, 549, 552, 561, 589, 589, 679, 747, 786, 793, 835, 850, 854, 886], "ζ = 1/2": [-55, -55, 52, 52, 53, 53, 88, 88, 94, 94, 94, 94, 123, 123, 129, 129, 129, 129, 133, 133, 143, 143, 154, 154, 161, 161, 170, 170, 186, 186, 194, 194, 219, 219, 226, 226, 232, 232, 241, 241, 249, 249, 293, 293, 299, 299, 320, 320, 345, 345, 349, 349, 355, 355, 361, 361, 373, 373, 382, 382, 388, 388, 445, 445, 467, 467, 475, 475, 540, 540, 552, 552, 561, 561, 577, 577, 735, 735, 802, 802, 842, 842, 861, 861]}, "(0, 0, ζ)": {"ζ = 0": [-82, 0, 0, 0, 45, 60, 73, 80, 95, 99, 114, 115, 126, 128, 132, 135, 135, 135, 144, 146, 150, 153, 154, 154, 154, 156, 160, 161, 169, 177, 178, 180, 199, 202, 203, 216, 230, 235, 239, 239, 243, 251, 251, 266, 269, 276, 290, 298, 316, 317, 323, 325, 328, 345, 366, 368, 372, 386, 399, 433, 448, 450, 458, 459, 460, 463, 479, 495, 524, 533, 534, 534, 545, 562, 597, 623, 623, 743, 771, 772, 837, 849, 849, 909], "ζ = 1/4*": [-17, 48, 52, 58, 68, 79, 94, 95, 101, 105, 111, 118, 122, 124, 126, 128, 134, 134, 135, 145, 151, 152, 153, 162, 167, 174, 175, 179, 183, 189, 190, 198, 203, 207, 210, 219, 222, 235, 246, 254, 255, 260, 268, 275, 287, 291, 293, 293, 308, 326, 331, 332, 348, 349, 350, 366, 383, 392, 400, 426, 432, 435, 440, 445, 453, 462, 468, 483, 509, 532, 545, 547, 549, 554, 611, 611, 670, 762, 767, 782, 837, 848, 849, 885], "ζ = 1/2": [53, 53, 86, 86, 93, 93, 95, 95, 114, 114, 116, 116, 119, 119, 122, 122, 138, 138, 144, 144, 151, 151, 154, 154, 157, 157, 171, 171, 198, 198, 211, 211, 217, 217, 224, 224, 252, 252, 257, 257, 266, 266, 267, 267, 287, 287, 313, 313, 336, 336, 353, 353, 359, 359, 361, 361, 386, 386, 387, 387, 408, 408, 421, 421, 466, 466, 466, 466, 518, 518, 544, 544, 580, 580, 581, 581, 742, 742, 789, 789, 842, 842, 855, 855]}}, "density_of_states": {"bin_width_cm-1": 50, "percent_of_modes": [1, 9, 16, 12, 8, 9, 9, 6, 6, 5, 4, 5, 1, 0, 2, 3, 3, 2, 0], "percent_imaginary": 0.6}, "mean_frequency_cm-1": null, "zero_point_energy_meV_per_atom": null, "vibrational_entropy_J_per_K_mol_atoms": null, "isochoric_heat_capacity_J_per_K_mol_atoms": null}, "structure": {"cell": {"a": 12.571, "b": 5.353, "c": 5.252}, "sites": [["Na", "4d", 0.0854, 0.0016, 0.25], ["Gd", "4d", 0.3929, 0.0203, 0.25], ["Ti", "4d", 0.2329, 0.5073, 0.25], ["O", "4c", 0.2564, 0.25, 0], ["O", "4c", 0.7181, 0.25, 0], ["O", "4d", 0.0951, 0.5399, 0.25], ["O", "4d", 0.4334, 0.4417, 0.25]], "relaxed_in": "r²SCAN", "starting_structure": "a calculated one from the Materials Project"}, "ground_state": {"method": "r²SCAN", "program": "our DFT code", "energy_above_hull_meV_per_atom": 13, "magnetic_order": "antiferromagnetic"}, "notes_on_the_results": {"notes": ["There are imaginary modes at 4 of the 8 wavevectors that were calculated. The lowest calculated mode is 82i cm⁻¹ at Γ. It has 63% of its kinetic energy on O and 36% on Gd, and moves the atoms mostly along c. O moves furthest. So the crystal would distort at 0 K, unless zero-point motion prevents it. Heat can make such a structure stable, which harmonic phonons can't show.", "The sums over the modes don't count as values, since they need every mode to be real. With every imaginary mode, which is 0.6% of all, taken as a real one of the same size, the sums over the zone give a mean frequency of 321 cm⁻¹, a zero-point energy of 59.7 meV per atom, and at 298 K an entropy of 22.9 and a heat capacity of 19.9 J/(K·mol of atoms). The lowest gap in the spectrum runs from 802 to 830 cm⁻¹.", "The forces are those of its calculated antiferromagnetic order at 0 K."]}, "run_times": {"this_property": ["Our DFT code, r²SCAN single point, 113 runs (spin-polarised): from 28 s (28 atoms, 64 k-points) to 2.8 min (56 atoms, 32 k-points) on 16 vCPUs, summing to 2.5 h.", "Our DFT code, PBEsol single point (28 atoms, 36 k-points, spin-polarised): 48 s on 4 vCPUs (Intel Xeon 6975P-C).", "Our DFT code, PBEsol single point (28 atoms, 100 k-points, spin-polarised): 35 s on 16 vCPUs (AMD EPYC).", "Our DFT code, PBEsol relaxation (28 atoms, 36 k-points, spin-polarised, 6 steps): 67 s on 4 vCPUs (Intel Xeon 6975P-C).", "Our DFT code, PBEsol single point with band energies (28 atoms, 100 k-points, bands at 71 k-points, spin-polarised): 6 s on one H100 GPU.", "Our DFT code, PBEsol single point with band energies (28 atoms, 100 k-points, bands at 25 k-points, spin-polarised): 44 s on 16 vCPUs (AMD EPYC).", "Our DFT code, PBEsol DFPT permittivity and Born charges with their ground state (28 atoms, 48 k-points, 192-point k-mesh for the field's response in a reduced basis, spin-polarised): 6.6 min on 16 vCPUs (AMD EPYC).", "phonopy, phonon spectrum and thermal properties from given force constants (28 atoms): 14 s on 4 vCPUs (Intel Xeon).", "phonopy, phonon density of states from given force constants (28 atoms): 2 s on 4 vCPUs (Intel Xeon).", "phonopy, phonon dispersion from given force constants (28 atoms): 2 s on 4 vCPUs (Intel Xeon).", "Together these used 43 vCPU-hours and 6 s of an H100."]}}